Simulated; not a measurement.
{"material": "rutile TiO₂ with 1 Ga for Ti and 1 interstitial H in 8 formula units, in the lowest arrangement found, stress-free", "wanted": "its permittivity, soft modes and gap, as a capacitor's dielectric", "series": ["rutile TiO₂ with 1 M for Ti and 1 interstitial H in 8 formula units, in the lowest arrangement found, stress-free: M changes", "rutile TiO₂ with n times 1 Ga for Ti and 1 interstitial H, in the lowest arrangement found, stress-free: the share changes", "rutile TiO₂ with 1 Ga for Ti in 8 formula units, made neutral, in the lowest arrangement found, stress-free: what makes it neutral changes"], "method": "Plane-wave PAW DFT in VASP 6.6.1 (a patched build, r10), at 0 K and without spin, in a neutral periodic cell, Ti₇GaHO₁₆. It has a cutoff of 600 eV, mostly the GW potentials, a correction for Pulay stress, and 16 k-points, moved a quarter of a step off Γ. The learned potential PET-MAD relaxed all 5 distinct arrangements of the added and missing atoms. It then searched for distortions from 184 shaken starts, and PBEsol relaxed its lowest 6 minima and went on from the lowest. The arrangements had two searches, of which the second and longer favoured symmetric ones, and replaced the first only if PBEsol put it 3 meV per formula unit lower. Each functional relaxed the atoms and the lattice itself, and went on downhill wherever a vibration at Γ was unstable, alone or with a strain, whose stiffness was taken from the learned potential. So only distortions with this cell's period were tried. Force constants are by central differences: along all 72 directions in PBEsol, and along the soft and polar ones (13 in r²SCAN+rVV10 and 12 in the LDA) in the others, with PBEsol's between the rest. Optical permittivities and Born charges are by perturbation theory, which VASP doesn't have for meta-GGAs. So each permittivity that is labelled r²SCAN+rVV10 has that functional's structure and forces, but PBEsol's optical part and Born charges on that structure. For fields of 1 MV/cm, the atoms are relaxed at fixed strain under the field's forces on their zero-field Born charges, with the symmetry that the field leaves. Gaps are on a finer mesh through Γ. A hybrid's is for the r²SCAN+rVV10 structure, as PBEsol's gap there plus the hybrid's change from it on a coarse mesh. The dielectric-dependent hybrid is PBE0 with its share of exact exchange set to 1 over PBEsol's mean optical permittivity there. In r²SCAN+rVV10 the force on an atom of Ga has a numerical ripple as it crosses the real-space grid. That was measured by sliding the whole crystal rigidly, at one k-point, and taken off the force constants, though some of it remains in the structure and in the values in a field. ", "definitions": "Permittivities are relative and at fixed strain, for one domain with classical ions at 0 K, and have no part from moving walls, hopping defects or carriers. a, b and c are the conventional axes of the ideal rutile structure, as this cell deforms them. Where it shears them, values along a, b and c are along the three perpendicular directions that lie nearest to them. A mean is a third of the trace. A numerical range is for every force constant being 0.1 eV/Å² stiffer or softer, and a permittivity is given as over a value where a direction that carries a dipole is too flat to resolve. The permittivity between two fields is the change in electric displacement over the change in field, each applied to the relaxed cell. An axis's soft mode is the lowest transverse vibration that gives at least a tenth of the ions' permittivity along it, or else the one that gives most. Where several give about a tenth, a slight change in the forces can change which that is. A negative frequency is an imaginary one. A polar distortion is one that allows a polarisation which the ions on their ideal sites wouldn't, and may be only a dopant's off-centring. Shifts are from the nearest ideal sites, less the anions' mean shift. Their polarisation has no part from the electrons, and includes that of the atoms that move around a dopant or vacancy, which isn't ferroelectricity. Space groups hold within 0.012 Å, and coordinations are Hoppe's effective ones. A cell's framework is the bonds of the cations on Ti's sites, up to 1.3 times each one's mean length. The cell counts as its phase while it keeps most of the ideal framework's bonds, gains few others, and keeps roughly its shape, so it may be tilted, distorted, or rebuilt around a dopant.", "known_errors": ["Against measurements, where the first method is judged by marks that were set beforehand. In these checks alone, a cell with any polar distortion counts as having a 1/ε of 0, since none of the measured crystals is ferroelectric.", "1/ε of rutile, anatase, SnO₂ and GeO₂ at room temperature, in r²SCAN+rVV10, PBEsol and the LDA: 7 values are off by a mean 27%, 31% and 21%, or with signs −23%, −31% and −19% (mark 20%). That misses.", "1/ε of rutile, titanates and BaZrO₃ under 50 K, in r²SCAN+rVV10, PBEsol and the LDA: 6 values are off by a mean 32%, 49% and 31%, or with signs −27%, −49% and −2.7% (mark 20%). That misses.", "1/ε between undoped oxides or their axes, in r²SCAN+rVV10, PBEsol and the LDA: 20 changes are off by 23%, 24% and 26% of their mean size (mark 50%); the sign is right in 20, 20 and 20 of 20 (mark 80%). That passes. Scored again afterwards, with each polar cell's own permittivity: 20 changes are off by 24%, 26% and 26% of their mean size; the sign is right in 20, 19 and 20 of 20.", "1/ε with doping or alloying, in rutile, perovskites and MgO, where Al in rutile has only a sign, in r²SCAN+rVV10, PBEsol and the LDA: 7 changes are off by 132%, 122% and 136% of their mean size (mark 50%); the sign is right in 8, 5 and 7 of 10 (mark 80%). That misses. Scored again afterwards, with each polar cell's own permittivity: 7 changes are off by 62%, 72% and 63% of their mean size; the sign is right in 8, 6 and 7 of 10.", "SrTiO₃'s permittivity between ±1 MV/cm at room temperature, from a fit that is probably extrapolated, and which of two directions in rutile a field lowers more, in r²SCAN+rVV10, PBEsol and the LDA: 1 value is off by 39%, 54% and 17%, or with signs 39%, 54% and 17% (mark 30%); the sign is right in 1, 1 and 1 of 1 (mark 100%). That misses.", "Undoped oxides' soft modes at room temperature, in r²SCAN+rVV10, PBEsol and the LDA: 11 values are off by a mean 17%, 27% and 15%, or with signs −14%, −27% and −9% (mark 15%). That misses.", "Undoped oxides' lattice constants at room temperature, in r²SCAN+rVV10, PBEsol and the LDA: 12 values are off by a mean 0.2%, 0.3% and 1.2%, or with signs −0.2%, −0.3% and −1.2% (mark 0.5%). That passes.", "Undoped oxides' optical permittivity, which for the first method is PBEsol's on its structure, in r²SCAN+rVV10, PBEsol and the LDA: 7 values are off by a mean 15%, 16% and 15%, or with signs 15%, 16% and 15% (mark 10%). That misses.", "Undoped oxides' gaps, mostly optical ones, in HSE06, the dielectric-dependent hybrid, r²SCAN+rVV10, PBEsol and the LDA: 18 values are off by a mean 8%, 6%, 29%, 42% and 40%, or with signs −2.6%, 3.0%, −29%, −42% and −40% (mark 10%); 11 changes are off by 38%, 20%, 38%, 48% and 43% of their mean size (mark 50%); the sign is right in 10, 11, 10, 9 and 10 of 11 (mark 80%). That passes.", "Undoped rutile TiO₂ is much too soft here. Its permittivity in r²SCAN+rVV10 is about 270 along a and 440 along c, against a measured 90 and 167 at room temperature, and 115 and 251 at 4 K (Samara and Peercy). So it probably turns polar too readily with strain or dopants. In PBEsol even the stress-free crystal distorts, by its vibration at (½, ½, ¼), which the real one doesn't.", "A ferroelectric cell's permittivity is that of one frozen domain. So a dopant or strain that makes it more polar can lower it here, and yet raise it at room temperature, by bringing the Curie point nearer. No such permittivity has a check against measurements.", "A finer k-mesh moved a soft mode's force constant by up to 0.1 eV/Å² in rutile, anatase and SrTiO₃, which is about 3% of a permittivity of 100, and 30% of one of 1,000. Equivalent axes can differ by as much. Four cases were repeated whole on finer meshes, which moved their gaps by under 1%.", "In the first 63 repeats in Quantum ESPRESSO, with other potentials, PBEsol's 1/ε differed by a median 3%. Soft crystals differed more: KTaO₃'s permittivity was about 330 here and 2,500 there, and BaO's 109 and 75.", "A doped cell is one arrangement, and not an average over them. So the arrangement, and the cell's shape, can decide the sign of a change, and of a trend with the share.", "The learned potential slightly favours polar forms. Of the first 135 cells that were searched again from another seed, two ended lower, by 1 and 4 meV per formula unit. "], "doubts": ["Some of these results are doubtful; see the notes after them."], "static_permittivity_along_a_b_c": {"r²SCAN+rVV10": [133, 119, 143], "PBEsol": [328, 306, 214], "LDA": [116, 95.7, 130]}, "mean_static_permittivity": {"r²SCAN+rVV10": 132, "PBEsol": 283, "LDA": 114}, "principal_static_permittivities": {"r²SCAN+rVV10": [80.7, 137, 178], "PBEsol": [86.8, 212, 550], "LDA": [78.6, 130, 134]}, "optical_permittivity_along_a_b_c": {"PBEsol on the r²SCAN+rVV10 structure": [6.61, 6.55, 7.64], "PBEsol": [6.57, 6.51, 7.61], "LDA": [6.71, 6.63, 7.7]}, "along a (the most polarisable axis in PBEsol)": {"static_permittivity's_numerical_range": {"r²SCAN+rVV10": [120, 152], "PBEsol": [208, "no upper bound"], "LDA": [109, 126]}, "permittivity_between_fields_of_±1_MV_per_cm": {"r²SCAN+rVV10": 122, "PBEsol": 137, "LDA": 108}, "polarisation_gained_in_each_field_uC_per_cm2": {"r²SCAN+rVV10": [11.95, 9.41], "PBEsol": [11.57, 12.58], "LDA": [9.0, 9.94]}, "energy_stored_in_each_field_J_per_cm3": {"r²SCAN+rVV10": [5.18, 4.52], "PBEsol": [4.73, 5.57], "LDA": [4.24, 4.85]}}, "soft_mode_along_a_b_c_per_cm": {"r²SCAN+rVV10": [49, 49, 101], "PBEsol": [25, 25, 86], "LDA": [59, 59, 109]}, "its_share_of_the_ions'_permittivity": {"r²SCAN+rVV10": [0.33, 0.34, 0.59], "PBEsol": [0.72, 0.73, 0.68], "LDA": [0.23, 0.25, 0.51]}, "the_cell's_lowest_and_highest_optical_vibration_per_cm": {"PBEsol": [25, 3225]}, "gap_eV": {"r²SCAN+rVV10": 2.53, "PBEsol": 2.18, "LDA": 2.18, "HSE06": 3.74, "dielectric-dependent hybrid": 3.48}, "dielectric-dependent_hybrid's_share_of_exact_exchange": 0.144, "space_group": {"r²SCAN+rVV10": "P1, whose arrangement is itself polar", "PBEsol": "P1, whose arrangement is itself polar", "LDA": "P1, whose arrangement is itself polar"}, "a_b_c_A": {"r²SCAN+rVV10": [4.655, 4.539, 2.957], "PBEsol": [4.667, 4.544, 2.95], "LDA": [4.633, 4.483, 2.927]}, "angles_deg": {"r²SCAN+rVV10": [89.9, 89.9, 89.2], "PBEsol": [89.9, 90.0, 89.2], "LDA": [89.9, 90.0, 89.3]}, "volume_per_formula_unit_A3": {"r²SCAN+rVV10": 31.24, "PBEsol": 31.27, "LDA": 30.39}, "mean_polar_shift_of_Ti_along_a_b_c_A": {"r²SCAN+rVV10": [0.009, -0.043, -0.051], "PBEsol": [0.018, -0.042, -0.06], "LDA": [0.015, -0.032, -0.049]}, "polarisation_of_the_ions'_shifts_by_formal_charges_uC_per_cm2": {"r²SCAN+rVV10": 11.1, "PBEsol": 12.4, "LDA": 9.7}, "what_explains_them_in_r²SCAN+rVV10": {"by_element": {"Ga": {"mean_bond_A": 1.979, "shortest_bond_A": 1.962, "coordination": 6.0, "largest_shift_A": 0.02, "mean_PBEsol_born_charge_along_a_b_c_e": [3.77, 3.83, 4.12]}, "Ti": {"mean_bond_A": 1.947, "shortest_bond_A": 1.825, "coordination": 5.7, "largest_shift_A": 0.22, "mean_PBEsol_born_charge_along_a_b_c_e": [5.93, 5.77, 7.02]}, "O": {"largest_shift_A": 0.23, "mean_PBEsol_born_charge_along_a_b_c_e": [-2.87, -2.81, -3.35]}, "H": {"mean_bond_A": 0.98, "shortest_bond_A": 0.98, "coordination": 1.0, "largest_shift_A": 0.23, "mean_PBEsol_born_charge_along_a_b_c_e": [0.58, 0.76, 0.44]}}, "framework's_bonds": {"ideal": 48, "lost": 0, "new": 0}, "valence_edge": {"over_the_mean_potential_at_the_oxygen_cores_eV": 122.65, "elements'_shares": {"O": 0.97}}, "conduction_edge": {"over_the_mean_potential_at_the_oxygen_cores_eV": 125.18, "elements'_shares": {"Ti": 0.93, "O": 0.06}}}, "changes": {"from": "rutile TiO₂, stress-free", "1000 over the mean static permittivity": {"r²SCAN+rVV10": 4.5, "PBEsol": 1.4, "LDA": 4.7, "methods_agree_on_the_sign": "yes"}, "the permittivity between fields of ±1 MV/cm along the most polarisable axis": {"r²SCAN+rVV10": -182.0, "PBEsol": -278.0, "LDA": -164.0, "methods_agree_on_the_sign": "yes"}, "the gap, in eV": {"r²SCAN+rVV10": 0.32, "PBEsol": 0.31, "LDA": 0.34, "HSE06": 0.34, "dielectric-dependent hybrid": 0.48, "methods_agree_on_the_sign": "yes"}}, "r²SCAN+rVV10_structure": {"cell_A": [[4.686, 4.569, 0.006], [4.625, -4.508, -0.002], [-4.658, -0.036, -5.917]], "fractional_positions": {"Ga": "0.3720 0.8706 0.7440", "Ti": "0.1279 0.6444 0.2636; 0.8796 0.3945 0.7637; 0.2377 0.2565 0.5026; 0.6214 0.1335 0.2700; 0.0296 0.0181 0.0006; 0.7454 0.7547 0.4990; 0.4882 0.4849 0.9954", "O": "0.3854 0.1771 0.7485; 0.3626 0.5668 0.7479; 0.0471 0.7578 0.4930; 0.4470 0.7375 0.4931; 0.1141 0.3226 0.2483; 0.1358 0.9315 0.2467; 0.1939 0.4885 0.9988; 0.8651 0.0729 0.7490; 0.8887 0.6818 0.7495; 0.5542 0.2614 0.5022; 0.9432 0.2407 0.4992; 0.6351 0.4228 0.2451; 0.3109 0.0130 0.0006; 0.7037 0.9644 0.9971; 0.6130 0.8193 0.2462; 0.8017 0.5213 0.9986", "H": "0.7247 0.8136 0.9972"}}, "notes_on_the_results": {"doubts": ["In PBEsol a vibration that carries a dipole is so soft that the static permittivity along a (the most polarisable axis in PBEsol) is uncertain by more than 20%.", "In r²SCAN+rVV10 and PBEsol the cell is polar, so its permittivity may be a frozen ferroelectric's, and far from that at room temperature."]}, "run_times": ["a search with the learned potential PET-MAD, 2 runs (25 atoms): 107 to 138 s each on 16 vCPUs (AMD EPYC).", "a search with the learned potential PET-MAD, 2 runs (25 atoms): 173 to 189 s each on 32 vCPUs (AMD EPYC).", "PBEsol relaxation in VASP, 10 runs (25 atoms): 151 to 695 s each on 16 vCPUs (AMD EPYC, Intel Xeon).", "PBEsol forces on displaced atoms in VASP, 18 runs (25 atoms): 728 to 1,451 s each on 16 vCPUs (AMD EPYC, Intel Xeon).", "r²SCAN+rVV10 relaxation in VASP, 4 runs (25 atoms): 992 to 1,713 s each on 16 vCPUs (AMD EPYC).", "PBEsol permittivity and Born charges by perturbation theory in VASP, 3 runs (25 atoms): 553 to 1,121 s each on 16 vCPUs (AMD EPYC).", "r²SCAN+rVV10 forces on displaced atoms in VASP, 13 runs (25 atoms): 635 to 1,242 s each on 16 vCPUs (AMD EPYC, Intel Xeon).", "r²SCAN+rVV10 forces on a crystal that slides across the grid in VASP, 3 runs (25 atoms): 255 to 1,208 s each on 16 vCPUs (AMD EPYC).", "r²SCAN+rVV10 relaxation under constant forces in VASP, 4 runs (25 atoms): 1,166 to 2,595 s each on 16 vCPUs (AMD EPYC).", "r²SCAN+rVV10 levels on a fine mesh in VASP (25 atoms): 440 s on 16 vCPUs (Intel Xeon).", "PBEsol relaxation under constant forces in VASP, 2 runs (25 atoms): 657 to 672 s each on 16 vCPUs (AMD EPYC).", "PBEsol levels on a fine mesh in VASP, 3 runs (25 atoms): 153 to 255 s each on 16 vCPUs (AMD EPYC, Intel Xeon).", "LDA relaxation in VASP, 2 runs (25 atoms): 280 to 525 s each on 16 vCPUs (AMD EPYC).", "LDA forces on displaced atoms in VASP, 6 runs (25 atoms): 98 to 1,143 s each on 16 vCPUs (AMD EPYC, Intel Xeon).", "LDA permittivity and Born charges by perturbation theory in VASP (25 atoms): 774 s on 16 vCPUs (Intel Xeon).", "LDA relaxation under constant forces in VASP, 2 runs (25 atoms): 382 to 393 s each on 16 vCPUs (AMD EPYC).", "LDA levels on a fine mesh in VASP (25 atoms): 243 s on 16 vCPUs (AMD EPYC).", "HSE06 single point in VASP, 2 runs (25 atoms): 758 to 820 s each on 32 vCPUs (AMD EPYC).", "dielectric-dependent hybrid single point in VASP (25 atoms): 713 s on 32 vCPUs (AMD EPYC)."]}